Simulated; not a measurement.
{"formula": "TaI2Br2", "space_group": "Immm", "property": "orbital make-up of the electronic states", "method": {"name": "r²SCAN+rVV10, with Löwdin's projections of the states", "program": "our DFT code", "known_error": "In our tests on 61 crystals, our DFT code and VASP agreed within 0.05 eV on a centre and 1 point on a share nine times in ten, but another choice of orbitals often changes a share by 10 to 60% of itself, and typically moves a centre by 0.1 eV, or by 0.3 for an early metal's d and 0.7 for a metal's p."}, "notes": ["Our DFT code projects the states on free atoms' orbitals, made orthogonal by Löwdin's method, and our own script averages over energy, so counts and shares are approximate.", "A shell's centre is the mean energy of the middle 80% of its filled states, over all its element's atoms, and its marks are the means around their 10% and 90% points. Its count includes its share of the bonds, so a formally empty shell has one too.", "Energies are from the valence-band top, and states are counted down to −17 eV. A shell may have gaps between its marks, so its centre is a mean and needn't be a level. Weight in a distant band can pull a mark far out, and the centre too.", "The shares of the highest filled and the lowest empty state are means over any states that are degenerate with them. Those within 0.3 eV can differ, since a flatter band nearby can outweigh that state.", "The rest of the states lies in shells that aren't named, such as most elements' outer s, or in no orbital, as between the atoms. Most metals' empty p shells aren't projected on, so their neighbours' counts and shares take in part of that weight.", "These states are calculated without spin–orbit coupling, which would split Br 4p, I 5p and Ta 5d.", "The remaining notes are on the crystal's structure and ground state.", "The gap of a halide in r²SCAN+rVV10 is typically 25 to 35% too narrow, by our tests."], "values": {"filled_shells": {"Ta 5d": {"electrons_per_atom": 3.7, "centre_eV": null, "lower_mark_eV": null, "upper_mark_eV": -0.1}, "I 5p": {"electrons_per_atom": 5.1, "centre_eV": -2.48, "lower_mark_eV": -4.4, "upper_mark_eV": -0.8}, "Br 4p": {"electrons_per_atom": 5.3, "centre_eV": -2.61, "lower_mark_eV": -4.4, "upper_mark_eV": -1.0}}, "shares_within_0.3_eV_of_the_valence_band_top_percent": {"Ta 5d": 76, "I 5p": 17, "Br 4p": 3, "the rest": 4}, "shares_within_0.3_eV_of_the_conduction_band_bottom_percent": {"Ta 5d": 68, "Br 4p": 18, "I 5p": 10, "the rest": 3}, "shares_of_the_highest_filled_state_percent": {"Ta 5d": 73, "I 5p": 19, "Br 4p": 3, "the rest": 5}, "shares_of_the_lowest_empty_state_percent": {"Ta 5d": 70, "Br 4p": 18, "I 5p": 9, "the rest": 4}}, "structure": {"cell": {"a": 7.551, "b": 8.547, "c": 10.094}, "sites": [["Ta", "4e", 0.209, 0, 0], ["I", "4i", 0, 0, 0.2232], ["I", "4j", 0.5, 0, 0.1891], ["Br", "8n", 0.2371, 0.2879, 0]], "relaxed_in": "r²SCAN+rVV10", "starting_structure": "a calculated one, made by putting other elements into a structure from the Materials Project or the Crystallography Open Database and relaxing it with the learned potential PET-OMat"}, "ground_state": {"method": "r²SCAN+rVV10", "program": "our DFT code", "energy_above_hull_meV_per_atom": 0, "magnetic_order": "none"}, "notes_on_the_results": {"notes": ["Part of Ta 5d lies far down, among the s bands, which pull its lower mark down to −7.8 eV, and can pull its centre too, which comes out at −2.78 eV, so neither is given as a value."]}, "run_times": {"this_property": ["Our DFT code, r²SCAN+rVV10 single point with density of states (10 atoms, 4×4×4 k-mesh, 9×9×9 k-mesh for the density of states): 25 s on 16 vCPUs (Intel Xeon)."]}}